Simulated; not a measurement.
{"formula": "CrTi2S6", "space_group": "C2/m", "property": "magnetocrystalline anisotropy and orbital moments", "method": {"name": "r²SCAN with spin–orbit coupling, in the projected form, by second variation, summed by tetrahedra", "program": "dft", "known_error": "On 20 ferromagnetic metals in our tests, given their measured structures and orders, it had the measured easy direction for 16 and the anisotropy constant within a factor of two for 10, but another order can reverse its sign. r²SCAN has no unique form for spins that can tilt. On 60 random magnets with small cells, in the DFT code but with smearing, older PAW data and coarser k-meshes, the spin–orbit part in its multicollinear form, which we trust less, differed from the projected form's by a median of 21%, and had the other sign for 6. In the projected form, second variation came within 10% of self-consistent runs for 56 of the 58 of those that had both."}, "notes": ["The anisotropy is for 0 K, and includes the dipolar energy. We haven't tested the orbital moments against measurements.", "An element's sites are numbered as they come in the structure.", "The remaining notes are on the crystal's structure and ground state.", "Without a U, r²SCAN+rVV10 can turn an insulating sulfide or selenide with moments into a metal, as r²SCAN did GaV₄S₈ in our tests, though most such metals had no gap in HSE06 either.", "r²SCAN+rVV10 can give a metal moments that are too large, or that the real one lacks, and can choose the wrong order."], "caution": "The crystal's structure or ground state is in some doubt; see the notes after the results.", "values": {"anisotropy_constant_MJ_per_m3": 0.058, "anisotropy_energy_meV_per_magnetic_atom": 0.062, "easy_axis": "[2 0 −3]", "hard_axis": "[0.38 0 1]", "direction_is_clear_of_the_k_point_error": true, "spin_magnetisation_T": 0.16, "orbital_moments_μB": {"spins along [2 0 −3]": {"Cr": -0.022}, "spins along b": {"Cr": -0.015}}}, "structure": {"cell": {"a": 15.277, "b": 3.379, "c": 7.028, "beta": 108}, "sites": [["Cr", "2a", 0, 0, 0], ["Ti", "4i", 0.338, 0, 0.6728], ["S", "4i", 0.1628, 0, 0.0844], ["S", "4i", 0.169, 0, 0.5775], ["S", "4i", 0.5, 0, 0.7615]], "relaxed_in": "r²SCAN+rVV10", "starting_structure": "a calculated one from the Alexandria database"}, "ground_state": {"method": "r²SCAN+rVV10", "program": "dft", "energy_above_hull_meV_per_atom": 63, "magnetic_order": "ferromagnetic", "kind_of_order_is_decided_in_this_method": false}, "notes_on_the_results": {"notes": ["Spin–orbit coupling is added to the collinear state by second variation. In r²SCAN the spin moments within atomic spheres are Cr 2.45, Ti 0.06, S1 −0.07, S2 −0.06, S3 −0.08 μB.", "The easiest direction is [2 0 −3]. Spins along b cost 0.062 meV per magnetic atom more, and along [0.38 0 1], the hardest, 0.128. The barrier between the first two is K = 0.058 MJ/m³, to within about 0.022 from the k-points and how they are summed.", "In meV per magnetic atom, the energy along b less that along [2 0 −3] is made of +0.073 from spin–orbit coupling in second variation with smearing, +0.017 from removing the smearing and −0.028 from the dipolar fields between the atoms (without a sample's shape). Half the change in each element's spin–orbit energy is Cr +0.074, Ti −0.005, S +0.004. That splits what two elements cause together equally between them, and would add up to the first part if second order were exact.", "Orbital moments are means over a site's atoms, projected on orthogonalised (Löwdin) atomic orbitals, in second variation, and positive where parallel to the atom's spin.", "The anisotropy field 2|K|/M would be 0.91 T and the hardness 1.70, but no field, magnetic hardness or energy product is given as a value where μ₀M is under 0.2 T.", "The dipolar part is summed over the spin density of the run without spin–orbit coupling. It leaves out each atom's field on itself, taking an atom to be all the points that lie nearest to it. With touching spheres as the atoms, it would be −0.027 meV per magnetic atom, in place of −0.028.", "In its projected form, r²SCAN sees the spin density only along the direction that is being tested, so a tilt of the spins away from that direction has no exchange field.", "The finest k-mesh has 2,160 points. The directions' energies are summed on it by tetrahedra, which have no smearing but converge more slowly with the k-mesh. The density, the spin and orbital moments and the elements' shares have a Gaussian smearing of 0.1 eV. The PAW data and the cutoff, of 528 eV, are the defaults of the DFT code.", "The remaining notes are on the crystal's structure and ground state.", "The magnetic order is undecided, since the lowest states are too close to rank with confidence."]}, "run_times": {"this_property": ["r²SCAN single point (9 atoms, 270 k-points, spin-polarised): 36 s on 4 vCPUs (Intel Xeon).", "NumPy and SciPy, dipolar sum over the spin density: 8 s on 4 vCPUs (Intel Xeon).", "r²SCAN single point with force-theorem magnetic anisotropy, continued from the converged state (9 atoms, 270 k-points, 2,160-point k-mesh for the non-self-consistent bands, spin-polarised): 4.2 min on 4 vCPUs (Intel Xeon).", "Together these used 20 vCPU-minutes."]}}